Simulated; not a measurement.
{"formula": "NaH5P2O6", "space_group": "Cc", "property": "band gap", "method": {"name": "HSE06, without phonons or spin–orbit coupling, but for the values that name the coupling", "program": "dft"}, "structure": {"cell": {"a": 10.233, "b": 5.887, "c": 9.473, "beta": 90.87}, "sites": [["Na", "4a", 0, 0.0253, 0], ["H", "4a", 0.0168, 0.33, 0.7182], ["H", "4a", 0.1657, 0.5068, 0.9435], ["H", "4a", 0.1743, 0.1444, 0.2662], ["H", "4a", 0.3325, 0.0121, 0.0474], ["H", "4a", 0.3427, 0.3218, 0.7622], ["P", "4a", 0.1728, 0.503, 0.0905], ["P", "4a", 0.3373, -0.0054, 0.401], ["O", "4a", 0.0687, 0.3092, 0.6288], ["O", "4a", 0.1309, 0.2715, 0.1417], ["O", "4a", 0.1928, 0.0428, 0.3543], ["O", "4a", 0.3091, 0.4213, 0.6335], ["O", "4a", 0.3735, 0.2534, 0.8613], ["O", "4a", 0.4321, 0.1703, 0.352]], "relaxed_in": "r²SCAN", "starting_structure": "a calculated one from the Materials Project"}, "values": {"band_gap_eV": 8.1, "gap_type": "direct", "valence_top_at": "Γ", "conduction_bottom_at": "Γ", "least_direct_gap_eV": 8.1, "band_gap_with_spin_orbit_eV": 8.1}, "ground_state": {"method": "r²SCAN", "program": "dft", "energy_above_hull_meV_per_atom": 7, "band_gap_eV": 6.92, "magnetic_order": "none"}, "notes_on_the_results": {"notes": ["Spin–orbit coupling doesn't change the gap in r²SCAN on this structure, and so is taken not to change HSE06's."], "on_the_method": {"known_error": "In our tests on 19 crystals other than halides to which it gave over 6 eV, HSE06 missed the measured gap, mostly an edge of absorption, by 0.65 eV on average, and was usually too narrow."}}, "run_times": {"this_property": ["HSE06 single point with band energies (28 atoms, 24 k-points, bands at 3 k-points): 14 s on 16 vCPUs (AMD EPYC).", "r²SCAN+SOC single point with band energies (28 atoms, 36 k-points, with a search for the band edges over many further k-points): 91 s on 16 vCPUs (Intel Xeon).", "Together these used 28 vCPU-minutes.", "Of these, the runs added for a study of the band edges with spin–orbit coupling (methods run: r²SCAN+SOC) used 24 vCPU-minutes.", "A calculation may also rest on runs that weren't added for it."]}}